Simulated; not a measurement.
{"formula": "BiCuW2O8", "space_group": "P-1", "property": "band gap under pressure", "method": {"name": "r²SCAN, from cells of slightly less and more volume with the shape and atoms relaxed, at 0 K", "program": "dft", "known_error": "In our tests of r²SCAN on nine mostly stiff crystals without moments, the gap's dE/d ln V was on average 1.0 eV from the measured one and its dE/dP 7 meV per GPa, though a soft crystal's error per GPa can be many times that."}, "notes": ["The slopes leave out spin–orbit coupling, which can change them.", "The remaining notes are on the crystal's structure and ground state.", "A measured crystal that otherwise matches it is reported with a distortion to a lower symmetry, which the calculated one lacks.", "r²SCAN binds monovalent Cu in oxides too weakly against divalent Cu and the metal, by about 0.1 eV for each Cu atom in our test against measurement. So it makes Cu₂O unstable against CuO and Cu, though the real one is stable.", "r²SCAN puts Cu's and Ag's filled d levels too high, so such a compound's gap is typically 0.8 to 1.5 eV too narrow, and can close.", "With spin–orbit coupling a gap in r²SCAN is usually too narrow, so it needn't be nearer the real one than the gap without."], "structure": {"cell": {"a": 5.01, "b": 6.052, "c": 6.161, "alpha": 109.45, "beta": 92.08, "gamma": 112.49}, "sites": [["Bi", "1a", 0, 0, 0], ["Cu", "1f", 0.5, 0, 0.5], ["W", "2i", 0.2443, 0.4767, 0.6667], ["O", "2i", 0.003, 0.254, 0.7759], ["O", "2i", 0.032, 0.6899, 0.6623], ["O", "2i", 0.4608, 0.2968, 0.5227], ["O", "2i", 0.4965, 0.7255, 0.9244]], "relaxed_in": "r²SCAN", "starting_structure": "a measured one from the Crystallography Open Database"}, "values": {"gap_slope_with_pressure_meV_per_GPa": -36.7, "gap_slope_with_log_volume_eV": 2.93, "least_direct_gap_slope_with_log_volume_eV": 1.95, "hydrostatic_bulk_modulus_GPa": 79.8}, "ground_state": {"method": "r²SCAN", "program": "dft", "energy_above_hull_meV_per_atom": 28, "band_gap_eV": 1.35, "band_gap_with_spin_orbit_eV": 0.94, "magnetic_order": "none"}, "notes_on_the_results": {"notes": ["With 2% less and more volume (steps of 0.02 in ln V), and the shape and atoms relaxed, the pressure changes by +1.65 and −1.54 GPa, which is a bulk modulus of 79.8 GPa. Each 1% of volume changes a by 0.29%, b by 0.01% and c by 0.60%, and the angles too.", "The r²SCAN gap changes by −59 meV when squeezed and by +58 meV when stretched, so dE/d ln V is 2.93 eV and dE/dP is −36.7 meV per GPa.", "The least direct gap changes by −41 meV when squeezed and by +37 meV when stretched, so its dE/d ln V is 1.95 eV and its dE/dP is −24.4 meV per GPa.", "The remaining notes are on the crystal's structure and ground state.", "The crystal's relaxation began in space group P1 with 12 atoms in the primitive cell, and ended within 0.03 Å of the higher symmetry of space group P-1."]}, "run_times": {"this_property": ["r²SCAN relaxation in a fixed cell, 9 runs (12 atoms, 240 k-points): from 16 s (1 step) to 51 s (6 steps) on 16 vCPUs (AMD EPYC), summing to 5.7 min.", "r²SCAN single point with band energies, 3 runs (12 atoms, 64 k-points, bands at 109 k-points): 11 to 12 s each on 16 vCPUs (AMD EPYC), summing to 34 s.", "Together these used 1.7 vCPU-hours."]}}